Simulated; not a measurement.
{"series": "2 La in place of 2 Hf beside it at the O vacancy of amorphous HfO₂ in a stack of amorphous HfO₂ on amorphous SiO₂, by its depth at interface 1, amorphous HfO₂ under amorphous SiO₂", "what_changes": "its depth, and with it the local bonds and strain, which differ from site to site", "about": "These values are gathered from the members' own records, and the series may have further members that aren't given here. A pair of members is compared in the methods that have both. The methods disagree on it if two put it in opposite orders, each by more than any stated margin, and it's otherwise too close to tell if one is within that margin. Signs are counted likewise. A percentage is null where the mean size is within the margin. Agreement between methods doesn't show that they're right.", "quantities": [{"quantity": "the energy that passivation takes up, in eV, with atoms exchanged with their elements and the Fermi level at mid-gap in amorphous HfO₂", "methods_and_checks": ["Plane-wave PAW DFT, with waves that fade out about a cutoff of 510 eV and end at 561, the one k-point (¼, ¼, ¼) and 0.01 eV of Gaussian smearing. The meta-GGA r²SCAN and the screened hybrid HSE06 each relaxed all the atoms, at a fixed lattice. The learned potential PET-MAD proposed the forms. Each defect is in its lowest held charge, and a group such as OH is whole unless a note says otherwise. A layer's band edges are calculated apart, in the same functional on a k-mesh, and lined up by the potential at its inner atoms. They are the bulk material's, and lack a thin layer's confinement, though a monolayer's are those of the lone sheet. A crystal's have r²SCAN's shift from spin–orbit coupling, which nothing else has, and a glass's lie in the tails of its bands. Against 10 measured activation energies of H₂'s reaction with dangling bonds and of the H's loss, with zero-point terms, HSE06 was 0.35 eV off on average (16% of their size). That missed our marks, but beat predicting no change between like cases. The others' mean misses were: HISS 0.36 eV (17%), r²SCAN 0.39 eV (18%). At the Si and Ge of a channel, its barriers counted from H₂ in the gas were on average 0.33 eV too low (21%), and its energies to free an H atom 0.48 eV too high (18%). Some of the measured barriers count from H₂ dissolved in the oxide, which could move that first error by 0.1 eV (6%) either way. Those are all in Si, SiGe, SiC or SiO₂, and no other material's, passivant's or step's energy was checked. r²SCAN's anharmonic X–H stretches were on average 2.6% from 12 measured ones, some of them on free surfaces. That failed our check, as it did no better between like cases than predicting no change. Against 10 measured levels of dangling bonds at Si and SiC under SiO₂, HSE06 was 0.58 eV off on average (28% of the gap). That failed our check, as it did no better between like cases than predicting no change. On Si its +1/0 levels were on average 0.31 eV too low (28%), and its 0/−1 levels 0.13 eV too high (12%). On SiC those of a C adatom over a second-layer C, which may not be the measured centre, were 2.01 eV too high (62%). Against 46 measured levels of main-group defects in bulk crystals, placed in the middle of such stacks' channels, HSE06 gave a value for 43, and was 0.13 eV off on average (7% of the gap). That missed our marks, but beat predicting no change between like cases. Against 24 measured levels of transition metals placed likewise, HSE06 was 0.18 eV off on average (13% of the gap). That passed our check. Against 9 measured levels in insulators, which are less surely assigned, HSE06 gave a value for 7, and was 0.54 eV off on average (8% of the insulator's calculated gap), mostly too low. That missed our marks, but beat predicting no change between like cases. Against 36 measured valence offsets at insulators, HSE06 was 0.73 eV off on average (36% of their size), mostly too low. That missed our marks, but beat predicting no change between like cases. HSE06's isotropic hyperfine couplings were a median of 22% from 9 measured ones. That missed our marks, but beat predicting no change between like cases. For amorphous HfO₂ on amorphous SiO₂, the HSE06 barrier for holes from amorphous HfO₂ into amorphous SiO₂, as a mean over its interfaces, is 0.37 eV (36%) under the median of 2 laboratories' measurements."], "members": [{"member": "at a depth of 1.2 Å (O222, which was bonded to three Hf)", "note": "At mid-gap HSE06 has the charge +2 when bare, and 0 with the passivant. Bare: In r²SCAN charge +2 lies 0.79 eV lower, by its relaxation alone, once the defect has moved to a site nearby, which isn't counted here. With the passivant: In r²SCAN charge 0 lies 1.43 eV lower, by its relaxation alone, once the defect has moved to a site nearby, which isn't counted here. With the passivant: In charge −2 the atoms ended in different forms in HSE06 and r²SCAN, so part of their difference is one of structure.", "HSE06": -1.2, "HISS": -0.97, "r²SCAN": -1.79}, {"member": "at a depth of 2.7 Å (O80, which was bonded to three Hf)", "note": "At mid-gap HSE06 has the charge +2 when bare, and 0 with the passivant. Bare: In HSE06's charge +2 and +1 the atoms that have moved or rebonded reach nearly or right across the cell, so that form may need its own periodic images. Bare: In HSE06's charge +2 the stack has rebonded well beyond the defect, and an atom over 5 Å away has moved by over 1 Å. Its energy and levels include that rearrangement. With the passivant: In HSE06 these atoms have left their sites in the clean stack, by up to 2.2 Å: in charge +2, +1 and −1, O72 and O179; in charge 0 and −2, O72. The energies and levels of such a charge include that rearrangement. With the passivant: In HSE06's charge +2 the stack's own anions have bonded to each other (O78–O97), which takes two holes. A level that makes such a bond may be the stack's own, and the search reaches it beside only some defects.", "HSE06": -0.4}, {"member": "at a depth of 5.5 Å (O189, which was bonded to three Hf)", "note": "At mid-gap HSE06 has the charge +2 when bare, and 0 with the passivant. With the passivant: In HSE06 these atoms have left their sites in the clean stack, by up to 3.3 Å: in charge 0, −1 and −2, Hf7 and Hf35. The energies and levels of such a charge include that rearrangement. With the passivant: In HSE06's charge 0 the stack has rebonded well beyond the defect, and an atom over 5 Å away has moved by over 1 Å. Its energy and levels include that rearrangement."}]}, {"quantity": "the level 0/−1 with the passivant, in eV over the valence edge of amorphous HfO₂", "methods_and_checks": ["Plane-wave PAW DFT, with waves that fade out about a cutoff of 510 eV and end at 561, the one k-point (¼, ¼, ¼) and 0.01 eV of Gaussian smearing. The meta-GGA r²SCAN and the screened hybrid HSE06 each relaxed all the atoms, at a fixed lattice. The learned potential PET-MAD proposed the forms. Each defect is in its lowest held charge, and a group such as OH is whole unless a note says otherwise. A layer's band edges are calculated apart, in the same functional on a k-mesh, and lined up by the potential at its inner atoms. They are the bulk material's, and lack a thin layer's confinement, though a monolayer's are those of the lone sheet. A crystal's have r²SCAN's shift from spin–orbit coupling, which nothing else has, and a glass's lie in the tails of its bands. Against 10 measured activation energies of H₂'s reaction with dangling bonds and of the H's loss, with zero-point terms, HSE06 was 0.35 eV off on average (16% of their size). That missed our marks, but beat predicting no change between like cases. The others' mean misses were: HISS 0.36 eV (17%), r²SCAN 0.39 eV (18%). At the Si and Ge of a channel, its barriers counted from H₂ in the gas were on average 0.33 eV too low (21%), and its energies to free an H atom 0.48 eV too high (18%). Some of the measured barriers count from H₂ dissolved in the oxide, which could move that first error by 0.1 eV (6%) either way. Those are all in Si, SiGe, SiC or SiO₂, and no other material's, passivant's or step's energy was checked. r²SCAN's anharmonic X–H stretches were on average 2.6% from 12 measured ones, some of them on free surfaces. That failed our check, as it did no better between like cases than predicting no change. Against 10 measured levels of dangling bonds at Si and SiC under SiO₂, HSE06 was 0.58 eV off on average (28% of the gap). That failed our check, as it did no better between like cases than predicting no change. On Si its +1/0 levels were on average 0.31 eV too low (28%), and its 0/−1 levels 0.13 eV too high (12%). On SiC those of a C adatom over a second-layer C, which may not be the measured centre, were 2.01 eV too high (62%). Against 46 measured levels of main-group defects in bulk crystals, placed in the middle of such stacks' channels, HSE06 gave a value for 43, and was 0.13 eV off on average (7% of the gap). That missed our marks, but beat predicting no change between like cases. Against 24 measured levels of transition metals placed likewise, HSE06 was 0.18 eV off on average (13% of the gap). That passed our check. Against 9 measured levels in insulators, which are less surely assigned, HSE06 gave a value for 7, and was 0.54 eV off on average (8% of the insulator's calculated gap), mostly too low. That missed our marks, but beat predicting no change between like cases. Against 36 measured valence offsets at insulators, HSE06 was 0.73 eV off on average (36% of their size), mostly too low. That missed our marks, but beat predicting no change between like cases. HSE06's isotropic hyperfine couplings were a median of 22% from 9 measured ones. That missed our marks, but beat predicting no change between like cases. For amorphous HfO₂ on amorphous SiO₂, the HSE06 barrier for holes from amorphous HfO₂ into amorphous SiO₂, as a mean over its interfaces, is 0.37 eV (36%) under the median of 2 laboratories' measurements."], "members": [{"member": "at a depth of 1.2 Å (O222, which was bonded to three Hf)", "note": "Bare: In r²SCAN charge +2 lies 0.79 eV lower, by its relaxation alone, once the defect has moved to a site nearby, which isn't counted here. With the passivant: In r²SCAN charge 0 lies 1.43 eV lower, by its relaxation alone, once the defect has moved to a site nearby, which isn't counted here. With the passivant: In charge −2 the atoms ended in different forms in HSE06 and r²SCAN, so part of their difference is one of structure.", "HSE06": 3.81, "HISS": 4.43, "TASK": 3.39, "r²SCAN": 2.93}, {"member": "at a depth of 2.7 Å (O80, which was bonded to three Hf)", "note": "Bare: In HSE06's charge +2 the stack has rebonded well beyond the defect, and an atom over 5 Å away has moved by over 1 Å. Its energy and levels include that rearrangement. With the passivant: In HSE06 these atoms have left their sites in the clean stack, by up to 2.2 Å: in charge +2, +1 and −1, O72 and O179; in charge 0 and −2, O72. The energies and levels of such a charge include that rearrangement. With the passivant: In HSE06's charge +2 the stack's own anions have bonded to each other (O78–O97), which takes two holes. A level that makes such a bond may be the stack's own, and the search reaches it beside only some defects.", "HSE06": 4.92, "HISS": 5.62, "TASK": 4.4, "r²SCAN": 4.09}, {"member": "at a depth of 5.5 Å (O189, which was bonded to three Hf)", "note": "With the passivant: In HSE06 these atoms have left their sites in the clean stack, by up to 3.3 Å: in charge 0, −1 and −2, Hf7 and Hf35. The energies and levels of such a charge include that rearrangement. With the passivant: In HSE06's charge 0 the stack has rebonded well beyond the defect, and an atom over 5 Å away has moved by over 1 Å. Its energy and levels include that rearrangement.", "HSE06": 4.58, "HISS": 5.25, "TASK": 3.77, "r²SCAN": 3.73}], "agreement": {"margin": 0.05, "HISS against HSE06": {"on_each_member's_sign": {"agree": 3, "disagree": 0}, "on_each_pair's_order": {"agree": 3, "disagree": 0}, "mean_difference": 0.663, "mean_absolute_difference_as_percent_of_the_mean_size": 15.0, "mean_absolute_difference_in_changes_between_members_as_percent_of_their_mean_size": 7.2}, "TASK against HSE06": {"on_each_member's_sign": {"agree": 3, "disagree": 0}, "on_each_pair's_order": {"agree": 3, "disagree": 0}, "mean_difference": -0.583, "mean_absolute_difference_as_percent_of_the_mean_size": 13.1, "mean_absolute_difference_in_changes_between_members_as_percent_of_their_mean_size": 35.1}, "r²SCAN against HSE06": {"on_each_member's_sign": {"agree": 3, "disagree": 0}, "on_each_pair's_order": {"agree": 3, "disagree": 0}, "mean_difference": -0.853, "mean_absolute_difference_as_percent_of_the_mean_size": 19.2, "mean_absolute_difference_in_changes_between_members_as_percent_of_their_mean_size": 4.5}}}, {"quantity": "the level −1/−2 with the passivant, in eV over the valence edge of amorphous HfO₂", "methods_and_checks": ["Plane-wave PAW DFT, with waves that fade out about a cutoff of 510 eV and end at 561, the one k-point (¼, ¼, ¼) and 0.01 eV of Gaussian smearing. The meta-GGA r²SCAN and the screened hybrid HSE06 each relaxed all the atoms, at a fixed lattice. The learned potential PET-MAD proposed the forms. Each defect is in its lowest held charge, and a group such as OH is whole unless a note says otherwise. A layer's band edges are calculated apart, in the same functional on a k-mesh, and lined up by the potential at its inner atoms. They are the bulk material's, and lack a thin layer's confinement, though a monolayer's are those of the lone sheet. A crystal's have r²SCAN's shift from spin–orbit coupling, which nothing else has, and a glass's lie in the tails of its bands. Against 10 measured activation energies of H₂'s reaction with dangling bonds and of the H's loss, with zero-point terms, HSE06 was 0.35 eV off on average (16% of their size). That missed our marks, but beat predicting no change between like cases. The others' mean misses were: HISS 0.36 eV (17%), r²SCAN 0.39 eV (18%). At the Si and Ge of a channel, its barriers counted from H₂ in the gas were on average 0.33 eV too low (21%), and its energies to free an H atom 0.48 eV too high (18%). Some of the measured barriers count from H₂ dissolved in the oxide, which could move that first error by 0.1 eV (6%) either way. Those are all in Si, SiGe, SiC or SiO₂, and no other material's, passivant's or step's energy was checked. r²SCAN's anharmonic X–H stretches were on average 2.6% from 12 measured ones, some of them on free surfaces. That failed our check, as it did no better between like cases than predicting no change. Against 10 measured levels of dangling bonds at Si and SiC under SiO₂, HSE06 was 0.58 eV off on average (28% of the gap). That failed our check, as it did no better between like cases than predicting no change. On Si its +1/0 levels were on average 0.31 eV too low (28%), and its 0/−1 levels 0.13 eV too high (12%). On SiC those of a C adatom over a second-layer C, which may not be the measured centre, were 2.01 eV too high (62%). Against 46 measured levels of main-group defects in bulk crystals, placed in the middle of such stacks' channels, HSE06 gave a value for 43, and was 0.13 eV off on average (7% of the gap). That missed our marks, but beat predicting no change between like cases. Against 24 measured levels of transition metals placed likewise, HSE06 was 0.18 eV off on average (13% of the gap). That passed our check. Against 9 measured levels in insulators, which are less surely assigned, HSE06 gave a value for 7, and was 0.54 eV off on average (8% of the insulator's calculated gap), mostly too low. That missed our marks, but beat predicting no change between like cases. Against 36 measured valence offsets at insulators, HSE06 was 0.73 eV off on average (36% of their size), mostly too low. That missed our marks, but beat predicting no change between like cases. HSE06's isotropic hyperfine couplings were a median of 22% from 9 measured ones. That missed our marks, but beat predicting no change between like cases. For amorphous HfO₂ on amorphous SiO₂, the HSE06 barrier for holes from amorphous HfO₂ into amorphous SiO₂, as a mean over its interfaces, is 0.37 eV (36%) under the median of 2 laboratories' measurements."], "members": [{"member": "at a depth of 1.2 Å (O222, which was bonded to three Hf)", "note": "Bare: In r²SCAN charge +2 lies 0.79 eV lower, by its relaxation alone, once the defect has moved to a site nearby, which isn't counted here. With the passivant: In r²SCAN charge 0 lies 1.43 eV lower, by its relaxation alone, once the defect has moved to a site nearby, which isn't counted here. With the passivant: In charge −2 the atoms ended in different forms in HSE06 and r²SCAN, so part of their difference is one of structure.", "HSE06": 5.51, "HISS": 6.2, "TASK": 5.28, "r²SCAN": 4.74}, {"member": "at a depth of 2.7 Å (O80, which was bonded to three Hf)", "note": "Bare: In HSE06's charge +2 the stack has rebonded well beyond the defect, and an atom over 5 Å away has moved by over 1 Å. Its energy and levels include that rearrangement. With the passivant: In HSE06 these atoms have left their sites in the clean stack, by up to 2.2 Å: in charge +2, +1 and −1, O72 and O179; in charge 0 and −2, O72. The energies and levels of such a charge include that rearrangement. With the passivant: In HSE06's charge +2 the stack's own anions have bonded to each other (O78–O97), which takes two holes. A level that makes such a bond may be the stack's own, and the search reaches it beside only some defects.", "HSE06": 5.34, "HISS": 6.08, "TASK": 5.27, "r²SCAN": 4.56}, {"member": "at a depth of 5.5 Å (O189, which was bonded to three Hf)", "note": "With the passivant: In HSE06 these atoms have left their sites in the clean stack, by up to 3.3 Å: in charge 0, −1 and −2, Hf7 and Hf35. The energies and levels of such a charge include that rearrangement. With the passivant: In HSE06's charge 0 the stack has rebonded well beyond the defect, and an atom over 5 Å away has moved by over 1 Å. Its energy and levels include that rearrangement.", "HSE06": 4.75, "HISS": 5.43, "TASK": 4.32, "r²SCAN": 3.94}], "agreement": {"margin": 0.05, "HISS against HSE06": {"on_each_member's_sign": {"agree": 3, "disagree": 0}, "on_each_pair's_order": {"agree": 3, "disagree": 0}, "mean_difference": 0.703, "mean_absolute_difference_as_percent_of_the_mean_size": 13.5, "mean_absolute_difference_in_changes_between_members_as_percent_of_their_mean_size": 7.9}, "TASK against HSE06": {"on_each_member's_sign": {"agree": 3, "disagree": 0}, "on_each_pair's_order": {"agree": 2, "disagree": 0, "too_close_to_tell": 1}, "mean_difference": -0.243, "mean_absolute_difference_as_percent_of_the_mean_size": 4.7, "mean_absolute_difference_in_changes_between_members_as_percent_of_their_mean_size": 47.4}, "r²SCAN against HSE06": {"on_each_member's_sign": {"agree": 3, "disagree": 0}, "on_each_pair's_order": {"agree": 3, "disagree": 0}, "mean_difference": -0.787, "mean_absolute_difference_as_percent_of_the_mean_size": 15.1, "mean_absolute_difference_in_changes_between_members_as_percent_of_their_mean_size": 5.3}}}]}